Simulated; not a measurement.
{"formula": "V2O5", "space_group": "Pnma", "property": "lattice thermal conductivity", "of": {"temperature_K": 600}, "method": {"name": "the phonons' Boltzmann equation with three-phonon, four-phonon and isotope scattering, and wave-like tunnelling between branches, on forces from r²SCAN", "program": "The DFT code, phono3py 4.13 and FourPhonon 1.3, with our own scripts for the force constants", "known_error": "In our tests near 300 K, some in PBEsol, crystals that were too anharmonic for this method or had imaginary modes came out at 0.3 to 4 times the measured value."}, "notes": ["An element's sites are numbered in the order in which the structure lists them.", "Wavevectors q are in the reciprocal axes of the conventional cell.", "The remaining notes are on the crystal's structure and ground state.", "A crystal with this formula and space group has been made, but this one began from another, predicted structure, and needn't have the same arrangement of atoms.", "The gap in r²SCAN is typically 20 to 30% too narrow, by our tests."], "caution": "Some of these results are doubtful; see the notes after them.", "values": {"conductivity_W_per_m_K": null}, "structure": {"cell": {"a": 7.952, "b": 6.455, "c": 7.514}, "sites": [["V", "4c", 0.1193, 0.25, 0.1185], ["V", "4c", 0.3257, 0.25, 0.7349], ["O", "4c", 0.1394, 0.25, 0.6637], ["O", "4c", 0.2889, 0.25, 0.9782], ["O", "4c", 0.4464, 0.25, 0.5112], ["O", "8d", 0.1229, 0.0314, 0.2475]], "relaxed_in": "r²SCAN", "starting_structure": "a calculated one from the Materials Project"}, "ground_state": {"method": "r²SCAN", "program": "dft", "energy_above_hull_meV_per_atom": 19, "magnetic_order": "none"}, "notes_on_the_results": {"notes": ["The conductivity isn't settled, since at 600 K the calculated widths of its phonons are on average 9.8% of their frequencies, and we trust this perturbation theory only up to 8%. The fitted force constants give no imaginary phonon.", "The solution itself came to 1.58 W/(m K), as a mean over directions. That and the figures below may be far off, and count as no values. In our tests, crystals that were too anharmonic mostly came out at 0.4 to 0.9 times their measured conductivities, but CuI at 4 times. The force constants were fitted to the forces in 50 randomly displaced supercells, with Born charges found by perturbation theory with r²SCAN.", "By direction, the solution came to 1.09 W/(m K) along a, 2.28 along b and 1.36 along c.", "The heat capacity is 2.70 MJ/(m³ K). In displacements as large as classical thermal motion's, the cubic forces are 22% of the harmonic ones. The strongest bonds set that figure, which says little of a loosely held atom. Over all the modes, most of which carry little heat, the phonons' widths are on average 9.8% of their frequencies. Four-phonon collisions make 31% of the scattering of those that carry the heat.", "Half of the heat is carried by phonons below 69 cm⁻¹, and nine tenths below 700, in a spectrum that reaches 1081 and whose widest gap runs from 545 to 670. Half is carried by free paths of over 1.3 nm, in modes that hold 3.1% of the heat capacity. Half is carried by phonons that are faster than 2.3 km/s, and half by those that live longer than 0.63 ps. These medians follow whichever modes still carry the heat, so more scattering can raise them. Those figures are of the mean over directions. In the worst one, half of the heat is carried by modes that hold 1.9% of the heat capacity, and the carriers' velocities have a median component that way of 1.5 km/s, and their lifetimes a median of 0.51 ps. In the best, those are 1.7%, 2.3 km/s and 0.60 ps.", "By frequency, in steps of 100 cm⁻¹ from zero, the shares of the heat are 58, 15, 7, 6, 2, 1, 1, 3 and 3%, with 4% above 900. By branch, counted from the lowest at each wavevector, the first 6 carry 15, 16, 16, 3, 2 and 2%, and the other 78 together 46%.", "These are the 8 modes with the largest shares of the heat on this mesh of 175 wavevectors, each with its number of equivalent wavevectors, its frequency, speed and lifetime, and their joint share: branch 2 at q = (0, 1/7, 0), ×2, 22 cm⁻¹, 3.2 km/s, 14 ps, 4.1%; branch 3 at q = (0, 0, 1/5), ×2, 31 cm⁻¹, 3.5 km/s, 6.2 ps, 2.9%; branch 3 at q = (1/5, 1/7, 1/5), ×8, 58 cm⁻¹, 4.6 km/s, 1.1 ps, 2.5%; branch 1 at q = (0, 1/7, 0), ×2, 19 cm⁻¹, 2.8 km/s, 9.7 ps, 2.2%; branch 1 at q = (1/5, 1/7, 1/5), ×8, 28 cm⁻¹, 2.6 km/s, 3.0 ps, 2.1%; branch 2 at q = (0, 1/7, 1/5), ×4, 33 cm⁻¹, 2.6 km/s, 4.8 ps, 1.9%; branch 2 at q = (0, 0, 1/5), ×2, 23 cm⁻¹, 2.5 km/s, 7.7 ps, 1.9%; branch 3 at q = (0, 1/7, 1/5), ×4, 60 cm⁻¹, 4.5 km/s, 1.5 ps, 1.8%. The modes nearest Γ also stand for the longer waves that the mesh misses, so their shares, and those of the lowest frequencies, depend on the mesh. The four-phonon rates are sampled at random, so the lifetime and share of a mode that is scattered mostly that way can be far off.", "It would be 25% higher without four-phonon scattering, the same with one isotope of each element, and the same by relaxation times, which treat every collision as resisting the flow. Tunnelling between modes gives 57% of it, or 0.90 W/(m K), which is left out of the shares of the heat above. Our own correction for the longest sound waves, which phono3py's mesh samples poorly, gives 5% of the conductivity. In grains of 100 nm, whose walls scatter every phonon, it is 1.53 W/(m K), or 97% as much. That includes 0.90 W/(m K) of tunnelling, which was calculated again with the walls' scattering added to the modes' widths. Of the heat in those grains, tunnelling aside, half is carried below 77 cm⁻¹ and nine tenths below 707, and the lowest three branches carry 44%. With tunnelling, the conductivity within such a grain is 1.07 W/(m K) along a, 2.21 along b and 1.32 along c. Tunnelling isn't calculated again for the mean values without four-phonon scattering and with one isotope of each element, but is held at 0.90 W/(m K).", "By the fitted force constants, the lowest optical mode at Γ is 52 cm⁻¹, moving the atoms mostly along b, with 64% of its kinetic energy on O (27% on O4 and 23% on O1) and 36% on V (28% on V2); and the lowest mode of the waves that double the cell, at q = (1/2, 0, 1/2), is 33 cm⁻¹, moving the atoms mostly along b, with 53% of its kinetic energy on O (22% on O4 and 15% on O1) and 47% on V (29% on V2 and 19% on V1). Under 40 cm⁻¹ the fit can be off by tens of cm⁻¹, and can hide a weak instability. A mode can be low because its atoms are heavy, so these shares needn't show which atom is held most loosely.", "At 600 K its phonons are strongly damped. Heat then also shifts their frequencies, which is left out, and can change the value by a third or more.", "A separate calculation of its harmonic spectrum, by frozen waves, found no imaginary mode at its own wavevectors.", "The remaining notes are on the crystal's structure and ground state.", "The crystal lies 19 meV per atom above another structure of this formula, one from our own calculations in space group P4/n.", "Another structure of this formula, a measured one (COD 2020756) in space group Pmmn, lies 7 meV per atom below the crystal."]}, "run_times": {"this_property": ["Drawing of randomly displaced supercells: 3 s on 4 vCPUs (AMD EPYC).", "r²SCAN single point, 54 runs: from 12 s (112 atoms, 3 k-points) to 65 s (140 atoms, 12 k-points) on 16 vCPUs, summing to 23 min.", "r²SCAN DFPT permittivity and Born charges with their ground state (28 atoms, 48 k-points, further k-points of its own for the field's response): 22 s on 16 vCPUs (AMD EPYC).", "phono3py and FourPhonon, phonon Boltzmann transport with three-phonon scattering and randomly sampled four-phonon processes, after a fit of force constants to given forces (28 atoms, 175 three-phonon q-points): 5.0 min on 16 vCPUs (AMD EPYC).", "Together these used 7.6 vCPU-hours."]}}